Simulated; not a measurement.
{"formula": "BiIrO4", "space_group": "P2_1/c", "property": "Bader charges", "method": {"name": "r²SCAN, with Bader's analysis of the density", "program": "our DFT code", "known_error": "In our tests on over 100 crystals, our DFT code's and VASP's mean charges of an element differed by 0.01 e in the median, and by about 0.3 e at most, in perchlorates, where our DFT code's match a calculation with all the electrons."}, "notes": ["Sites are numbered by element in the order of the structure's list, and are given only where an element's atoms differ by 0.05 e or more.", "A Bader charge is not an oxidation state: in a salt it's usually smaller, and in an alloy it also counts how the atoms share the space.", "Our own script averages the atoms' charges, and gives any maximum of the density on a bond between two like atoms of a non-metal or metalloid to those atoms.", "Electrons between the atoms, as in an electride, count as an atom's unless the density has a maximum there.", "The values leave out spin–orbit coupling.", "The remaining notes are on the crystal's structure and ground state.", "Without a U, r²SCAN can turn an insulating oxide or halide with moments into a metal.", "The magnetic orders were compared without spin–orbit coupling, which is strong on Ir, and can change which is lowest.", "r²SCAN can give a metal moments that are too large, or that the real one lacks, and can choose the wrong order."], "caution": "The crystal's structure or ground state is in some doubt; see the notes after the results.", "structure": {"cell": {"a": 7.541, "b": 5.465, "c": 7.455, "beta": 99.46}, "sites": [["Bi", "4e", 0.1668, 0.2228, 0.3864], ["Ir", "4e", 0.3383, 0.7321, 0.2013], ["O", "4e", 0.1145, 0.5384, 0.1836], ["O", "4e", 0.1897, 0.0113, 0.1268], ["O", "4e", 0.3381, 0.633, 0.9483], ["O", "4e", 0.4367, 0.092, 0.7993]], "relaxed_in": "r²SCAN", "starting_structure": "a calculated one from the Alexandria database"}, "values": {"mean_charges_e": {"Bi": 2.1, "Ir": 2.0, "O": -1.02}, "charges_of_unlike_sites_e": {"O1": -1.1, "O2": -1.05, "O3": -0.97, "O4": -0.97}, "mean_basin_volumes_Å3": {"Bi": 16.4, "Ir": 11.7, "O": 11.9}}, "ground_state": {"method": "r²SCAN", "program": "our DFT code", "energy_above_hull_meV_per_atom": 28, "magnetic_order": "antiferromagnetic", "kind_of_order_is_decided_in_this_method": false}, "notes_on_the_results": {"notes": ["The remaining notes are on the crystal's structure and ground state.", "The magnetic order is undecided, since the lowest states are too close to rank with confidence.", "Spin–orbit coupling takes the ground state's largest spin moment from 0.40 to 0.19 μB."]}, "run_times": {"this_property": ["Our DFT code, r²SCAN single point with Bader charges (24 atoms, 336 k-points, spin-polarised): 2.2 min on 16 vCPUs (AMD EPYC)."]}}